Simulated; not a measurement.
{"formula": "Nb3SBr7", "space_group": "P3m1", "property": "doping limits", "method": {"name": "r²SCAN+rVV10 supercells of the charged native defects, at one k-point, corrected for their size, and set against HSE06's band edges", "program": "VASP 6.6.1, with our DFT code for the band edges and the permittivity, and pydefect 0.10.1 for the correction", "known_error": "Where two crystals' limits differed by 0.75 eV or more, the one with the lower value had reached the higher measured carrier density in 26 of 26 p-type pairs, mostly against three oxides, and 36 of 47 n-type ones, and in wide gaps the limits can be too hopeful by 0.7 eV or more."}, "notes": ["A limit is the Fermi level at which the first of these native defects costs nothing, and says nothing of whether a dopant dissolves or is shallow. The growth may be as rich in Br as the element is at 0 K, and isn't limited by the hot gas."], "caution": "The crystal's structure or ground state is in some doubt; see the notes after the results.", "structure": {"cell": {"a": 7.114, "c": 6.32}, "sites": [["Nb", "3d", 0.1347, 0.8653, 0], ["S", "1a", 0, 0, 0.2729], ["Br", "1b", "1/3", "2/3", 0.7775], ["Br", "3d", 0.5017, 0.4983, 0.2283], ["Br", "3d", 0.8308, 0.1692, 0.7324]], "relaxed_in": "r²SCAN+rVV10", "starting_structure": "a calculated one from the Materials Project"}, "values": {"host_band_gap_eV": 1.6, "p_type_limit_above_valence_band_eV": -0.05, "n_type_limit_below_conduction_band_eV": -0.52, "growth_for_these_limits": "the best for each doping"}, "ground_state": {"method": "r²SCAN+rVV10", "program": "our DFT code", "energy_above_hull_meV_per_atom": 0, "magnetic_order": "none"}, "notes_on_the_results": {"notes": ["The limits are from vacancies of Nb, S and Br; interstitial Nb, S and Br; the antisites Nb on S, Nb on Br, S on Nb, S on Br, Br on Nb and Br on S. Net charges are in brackets, with any spin. The elements' usual charges are no guide here, so each is taken with its electrons paired at growing charges of both signs, up to one that is too great for it, and beyond 4 only as far as its ions' full charges lead. Unpaired electrons are tried where one of those states has a level for them. A listed state needn't be the defect's stable one anywhere in the gap, and at a high charge may include carriers that the host traps beside it. A defect that rebuilds its bonds in a way that wasn't calculated may cost less, which would make a limit too hopeful. The supercell has 55 atoms, and its images lie 9.5 Å apart. There, at one mean-value k-point, away from Γ, VASP relaxed 188 defect structures with PBEsol, and then, with r²SCAN+rVV10, each defect's best at each charge that it held. A relaxation stops, often at its first step in the second functional, once it is predicted to gain under 4 meV more in the first or 8 meV in the second, and that gain is counted. One that runs out of steps may have up to 50 meV left. The size correction (after Kumagai and Oba) uses a static permittivity of 5.2 to 9.4 by axis.", "Aligned by the mean electrostatic potential, HSE06's valence-band top lies 0.35 eV below r²SCAN+rVV10's, and its conduction-band bottom 0.31 eV above r²SCAN+rVV10's, whose gap is 0.94 eV with the supercell's settings. The chemical potentials are bounded by the crystal's competing phases, calculated in our DFT code with r²SCAN+rVV10 at 0 K. Any lower form of its own formula is ignored.", "p-type limit: −0.05 eV, counted from the valence-band top into the gap, and so inside the band. Only with the Fermi level there would Br on S (+) cost nothing. By HSE06's edges that is too near the edge to tell whether p-type doping is hindered. This is in the growth that favours p-type doping most, with chemical potentials, counted from the elements at 0 K, of −2.55 eV for Nb, −0.61 eV for S and −0.70 eV for Br, in equilibrium with solid NbBr₅ from the Materials Project and solid Nb₃S₅ from the Materials Project.", "In that growth, with the Fermi level at the valence-band top, the formation energies, in the order in which the donors would pin it, are 0.05 eV for Br on S (+), 0.16 eV for S on Br (+), 1.71 eV for S on Br (3+), 2.11 eV for interstitial S (2+), 4.37 eV for interstitial S (4+), 3.46 eV for interstitial Nb (3+), 4.66 eV for interstitial Nb (4+, spin 1/2), 5.84 eV for interstitial Nb (5+), 2.51 eV for interstitial Br (2+, spin 1/2), 1.29 eV for the Br vacancy (+), 2.66 eV for interstitial Nb (2+, spin 3/2), 8.41 eV for Nb on Br (6+), 4.52 eV for interstitial Br (3+), 7.64 eV for Nb on Br (5+, spin 1/2), 6.32 eV for Nb on Br (4+), 5.35 eV for Nb on Br (3+, spin 1/2), 4.00 eV for the S vacancy (2+), 2.19 eV for interstitial S (+, spin 1/2), 2.58 eV for interstitial Br (+), 5.82 eV for Nb on Br (2+, spin 1), 3.04 eV for interstitial Nb (+, spin 1), 3.17 eV for the S vacancy (+, spin 1/2), 5.67 eV for Nb on S (+) and 5.86 eV for Nb on Br (+, spin 1/2). Where a defect costs more at a greater charge, by these energies it never takes that charge with the Fermi level in the gap. Br on S (+) has 3 Nb at 2.57 Å, where S had 3 Nb at 2.39 Å.", "n-type limit: −0.52 eV, counted from the conduction-band bottom into the gap, and so inside the band. Only with the Fermi level there would S on Br (−) cost nothing. This is in the growth that favours n-type doping most, with chemical potentials, counted from the elements at 0 K, of −0.09 eV for Nb, −2.31 eV for S and −1.51 eV for Br, in equilibrium with solid Nb₃Br₈ from the Materials Project and solid Nb₁₄S₅ from the Materials Project.", "In that growth, with the Fermi level at the conduction-band bottom, the formation energies, in the order in which the acceptors would pin it, are 0.52 eV for S on Br (−), 2.44 eV for the Nb vacancy (2−, spin 1/2), 1.95 eV for the Br vacancy (−), 2.05 eV for the S vacancy (−, spin 1/2), 2.17 eV for Nb on S (−), 4.43 eV for interstitial S (2−), 2.38 eV for interstitial Nb (−), 4.81 eV for S on Nb (2−, spin 1/2), 2.46 eV for the Nb vacancy (−), 5.14 eV for Br on Nb (2−), 3.32 eV for interstitial Br (−), 3.72 eV for interstitial S (−, spin 1/2), 4.46 eV for S on Nb (−) and 5.26 eV for Br on Nb (−, spin 1/2). Where a defect costs more at a greater charge, by these energies it never takes that charge with the Fermi level in the gap. S on Br (−) has 2 Nb at 2.36 Å, where Br had 2 Nb at 2.55 Å.", "The Nb vacancy (+), the S vacancy (4+), the S vacancy (3+), the Br vacancy (3+), the Br vacancy (2+), interstitial S (3+), Nb on S (3+), Nb on S (2+), S on Nb (+), S on Br (2+), Br on Nb (2+), Br on Nb (+), Br on S (3+) and Br on S (2+) are left out, since each doesn't hold that charge here, and takes electrons from the valence band or from distant atoms. The Nb vacancy (3−), the S vacancy (2−), the Br vacancy (3−), the Br vacancy (2−), interstitial Nb (3−), interstitial Nb (2−), interstitial S (4−), interstitial S (3−), interstitial Br (3−), interstitial Br (2−), Nb on S (3−), Nb on S (2−), Nb on Br (2−), Nb on Br (−), S on Nb (3−), S on Br (3−), S on Br (2−), Br on Nb (4−), Br on Nb (3−) and Br on S (−) are left out, since each doesn't hold that charge here, and gives electrons to the conduction band or to distant atoms. Whether a defect holds a charge was tested only in PBEsol or r²SCAN, so a state that is left out might be held with the Fermi level between r²SCAN's band edge and HSE06's. Both limits lie beyond r²SCAN's own band edges, so such a state could pin the Fermi level sooner. A hole or an electron in a wide orbital that is made of a band's own states is taken to move with that band's edge from r²SCAN to HSE06. The formation energies above include that change, which is 0.70 eV for the S vacancy (2+), 0.70 eV for interstitial Nb (4+, spin 1/2), 0.70 eV for interstitial S (4+), 0.70 eV for interstitial Br (3+), 0.70 eV for Nb on Br (4+), 0.35 eV for Nb on Br (3+, spin 1/2), 0.70 eV for S on Br (3+), 0.31 eV for the S vacancy (−, spin 1/2), 0.62 eV for the Br vacancy (−), 0.62 eV for interstitial Nb (−), 0.62 eV for interstitial S (2−) and 0.31 eV for S on Nb (2−, spin 1/2).", "The remaining notes are on the crystal's structure and ground state.", "At its size, the gap in r²SCAN+rVV10 is typically 20 to 40% too narrow, by our tests, and can be under half the real one."]}, "run_times": {"this_property": ["Our DFT code, r²SCAN single point, 2 runs (11 atoms): 9 s (48 k-points) and 15 s (162 k-points) on 4 vCPUs (AMD EPYC).", "Our DFT code, r²SCAN single point with band energies (11 atoms, 5×5×5 k-mesh, bands at 75 k-points): 10 s on 16 vCPUs (AMD EPYC).", "Our DFT code, r²SCAN single point with band energies (11 atoms, 5×5×5 k-mesh, bands at 29 k-points): 16 s on 4 vCPUs (AMD EPYC).", "Our DFT code, HSE06 single point with band energies (11 atoms, 80 k-points, bands at 1 k-point): 41 s on 16 vCPUs (AMD EPYC).", "Our DFT code, r²SCAN single point with band energies (11 atoms, 80 k-points, bands at 4 k-points): 9 s on 4 vCPUs (AMD EPYC).", "Our DFT code, r²SCAN DFPT Γ-point phonons, permittivity and Born charges with their ground state (11 atoms, 5×5×5 k-mesh, further k-points of its own for the field's response): 40 s on 16 vCPUs (AMD EPYC).", "pydefect, finite-size charge corrections, 229 runs: 2 to 4 s each on 4 vCPUs, summing to 9.4 min.", "Its runs, timed or not, include those on the perfect crystal, and any on an element, but not those behind its hull of competing phases."]}}